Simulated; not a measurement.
{"material": "NbCr₂ on GaN(000-1)", "family": "contacts to nitride semiconductors", "design": {"semiconductor": "GaN", "face": "(000-1)", "contact": "NbCr2"}, "name": "NbCr₂ on GaN(000-1)", "semiconductor": "GaN", "semiconductor_face": "(000-1)", "contact": "NbCr2", "contact_structure": "relaxed from COD 1524739", "contact_space_group": "Fd-3m", "spin": "none, so any magnetic order is left out", "terminating_element": null, "segregated_element": null, "method": "Periodic cells of alternating semiconductor and contact, each with two interfaces and its own orientation of the contact, which takes the strain. The learned potential PET-MAD chose each cell's endings and arrangement. Our DFT code then relaxed all but the semiconductor's middle in r²SCAN (PAW, 480 eV). A barrier joins r²SCAN's Fermi level to the bulk's HSE06 band edges through the electrostatic potential in that middle, with spin–orbit coupling in the valence edge. It is the named face's, and the interface energy is the mean of that face's and the opposite one's. The interface energy is against the bulk semiconductor and the strained contact, whose strain energy is the learned potential's, at the chemical potentials given, which are in the middle of any range that is left free, and against the pure element for any added atoms. That with no reservoir has each cell at the potentials that favour it least, of those that the two crystals allow. A relaxation has settled once its forces are under 0.12 eV/Å and the next step promises under 0.03 eV, or once they are under 0.35 eV/Å and two steps have gained under 0.03 eV.", "check_against_measurements": {"summary": "This method failed its comparison with measurements on such contacts. Against published electron barriers of 13 contacts on GaN and AlN, it was 1.16 eV off (root mean square), though studies of n-type and p-type layers differ by more than that among themselves. Within one study, the difference between two contacts was 1.00 eV off, which is worse than the 0.42 eV of predicting none. AlGaN₂, BN, most compounds and interface energies are unchecked. That comparison came before the search was made to favour stoichiometric faces, and a rerun of most of its cases was still worse than predicting none. The calculated gaps of GaN and AlN are 3.15 and 5.61 eV, against a measured 3.43 (Liu et al., MRS Proceedings) and 6.02 (Physical Review B 82, 075208, 2010). So these values are this method's, and aren't known to be a real contact's.", "properties": {}}, "notes": ["on this polar face the barrier is rough, as the potential's slope in the semiconductor's middle is followed in a straight line to the face", "every interface is clean and at 0 K; the search lets the outer 3 to 4 Å of each crystal mix, which for a reactive metal can take up most or all of the contact, as that may be only 11 Å thick", "the search is short and can miss the lowest arrangement, and the barriers have no image lowering or band bending", "the k-mesh is shifted to leave out the zone's centre, so states at a band's very edge aren't sampled; a negative barrier means that the Fermi level lies in the band, and its size is rough", "VASP supplied the band edges' small steps from the k-mesh to the true extrema, and the spin–orbit shift", "in choosing the cells, any more or less N than a stoichiometric face has was priced at whichever end of the semiconductor's range of chemical potentials favours it least", "the search could add or remove outer atoms, so the element that meets the contact needn't be the one that usually ends this face"], "caution": "Some of these results are doubtful; see the notes after them.", "electron_barrier_eV": 0.34, "hole_barrier_eV": 2.81, "hse06_band_gap_eV": 3.15, "interface_energy_J_per_m2": 1.45, "interface_energy_with_no_reservoir_J_per_m2": 1.98, "values_are": "means over the cells", "cells_without_a_result": 0, "barrier_standard_error_eV": 0.27, "barrier_standard_error_is": "from the 0.27 eV by which such a contact's cells usually scatter", "chemical_potentials_against_the_elements_eV": {"Ga": -0.65, "N": -0.65, "Nb": -0.04, "Cr": -0.02}, "cells": [{"contact_face": "(111)", "contact_strains_percent": [-0.4, -0.4], "area_angstrom2": 61.6, "formula": "Cr39Ga56N62Nb25", "electron_barrier_eV": 0.34, "hole_barrier_eV": 2.81, "interface_energy_J_per_m2": 1.45, "rough_electron_barrier_at_the_opposite_face_eV": 0.36, "k_mesh": [4, 4, 1], "largest_force_eV_per_angstrom": 0.087, "relaxation_settled": true, "thickest_mixed_layer_angstrom": 1.5, "contact_atoms": 64, "contact_atoms_over_3.6_angstrom_from_the_semiconductors": 37, "structure_from_the_learned_potential": {"lattice_angstrom": [[6.377, 5.523, 0.0], [-7.971, 2.761, 0.0], [-6.307, -1.144, 36.088]], "species": ["Cr", "Cr", "Cr", "Cr", "Cr", "Cr", "Cr", "Cr", "Cr", "Nb", "Nb", "Nb", "Cr", "Cr", "Cr", "Nb", "Nb", "Nb", "N", "N", "N", "N", "N", "N", "Nb", "Ga", "Ga", "Ga", "N", "N", "N", "N", "N", "N", "N", "Ga", "Ga", "Ga", "Ga", "Ga", "Ga", "Ga", "Ga", "Ga", "Ga", "Ga", "N", "N", "N", "N", "N", "N", "N", "Ga", "Ga", "Ga", "Ga", "Ga", "Ga", "Ga", "N", "N", "N", "N", "N", "N", "N", "Ga", "Ga", "Ga", "Ga", "Ga", "Ga", "Ga", "N", "N", "N", "N", "N", "N", "N", "Ga", "Ga", "Ga", "Ga", "Ga", "Ga", "Ga", "N", "N", "N", "N", "N", "N", "N", "Ga", "Ga", "Ga", "Ga", "Ga", "Ga", "Ga", "N", "N", "N", "N", "N", "N", "N", "Ga", "Ga", "Ga", "Ga", "Ga", "Ga", "Ga", "N", "N", "N", "N", "N", "N", "N", "Ga", "Ga", "Ga", "Ga", "Ga", "Ga", "Ga", "N", "N", "N", "N", "N", "N", "N", "Nb", "Nb", "Nb", "Cr", "Cr", "Cr", "Nb", "Nb", "Nb", "Cr", "Cr", "Cr", "Cr", "Cr", "Cr", "Cr", "Cr", "Cr", "Nb", "Nb", "Nb", "Cr", "Cr", "Cr", "Nb", "Nb", "Nb", "Cr", "Cr", "Cr", "Cr", "Cr", "Cr", "Cr", "Cr", "Cr", "Nb", "Nb", "Nb", "Cr", "Cr", "Cr", "Nb", "Nb", "Nb"], "cartesian_positions_angstrom": [[-0.848, 7.159, -13.355], [-2.467, 2.521, -13.417], [3.096, 5.691, -13.303], [0.806, 5.247, -13.367], [5.445, 6.166, -13.324], [-1.551, 4.872, -13.411], [-6.525, 3.887, -13.291], [-4.072, 4.396, -13.372], [2.289, 3.402, -13.277], [-4.978, 2.086, -11.899], [-3.19, 6.653, -11.767], [-0.127, 2.868, -11.707], [-2.66, 4.056, -11.532], [-7.559, 3.037, -11.052], [2.158, 4.729, -11.08], [3.774, 6.992, -10.921], [-0.396, 5.674, -10.956], [-5.324, 4.699, -10.816], [-1.692, 6.846, -10.012], [3.38, 3.676, -9.966], [1.684, 6.364, -10.168], [0.524, 3.943, -10.11], [-0.782, 1.414, -10.126], [-3.684, 3.45, -10.168], [4.718, 5.154, -9.38], [1.621, 6.455, -8.236], [0.071, 3.681, -8.249], [-3.267, 3.632, -8.229], [-3.188, 5.451, -7.477], [0.059, 5.514, -7.504], [3.222, 5.484, -7.518], [-1.59, 2.951, -7.47], [-4.815, 2.723, -7.503], [1.524, 2.664, -7.463], [6.379, 5.496, -7.469], [-6.409, 3.606, -8.411], [3.109, 3.506, -7.995], [-1.557, 6.358, -8.016], [-1.55, 1.103, -7.3], [-4.786, 2.751, -5.565], [-3.2, 5.511, -5.504], [-1.599, 2.932, -5.447], [0.034, 5.522, -5.534], [0.076, -0.054, -5.463], [1.566, 2.712, -5.515], [3.127, 5.476, -5.48], [-6.359, 3.66, -4.871], [3.171, 3.654, -4.899], [-3.23, 3.693, -4.868], [-1.588, 6.406, -4.892], [-1.59, 0.955, -5.051], [0.032, 3.704, -4.869], [1.596, 6.449, -4.889], [-6.377, 3.682, -2.917], [3.188, 3.682, -2.917], [-3.188, 3.682, -2.917], [-1.594, 6.443, -2.917], [-1.594, 0.92, -2.917], [0.0, 3.682, -2.917], [1.594, 6.443, -2.917], [-4.783, 2.761, -2.277], [-3.188, 5.522, -2.277], [-1.594, 2.761, -2.277], [0.0, 5.522, -2.277], [0.0, 0.0, -2.277], [1.594, 2.761, -2.277], [3.188, 5.522, -2.277], [-4.783, 2.761, -0.32], [-3.188, 5.522, -0.32], [-1.594, 2.761, -0.32], [0.0, 5.522, -0.32], [0.0, 0.0, -0.32], [1.594, 2.761, -0.32], [3.188, 5.522, -0.32], [-6.377, 3.682, 0.32], [3.188, 3.682, 0.32], [-3.188, 3.682, 0.32], [-1.594, 6.443, 0.32], [-1.594, 0.92, 0.32], [0.0, 3.682, 0.32], [1.594, 6.443, 0.32], [-6.377, 3.682, 2.277], [3.188, 3.682, 2.277], [-3.188, 3.682, 2.277], [-1.594, 6.443, 2.277], [-1.594, 0.92, 2.277], [0.0, 3.682, 2.277], [1.594, 6.443, 2.277], [-4.783, 2.761, 2.917], [-3.188, 5.522, 2.917], [-1.594, 2.761, 2.917], [0.0, 5.522, 2.917], [0.0, 0.0, 2.917], [1.594, 2.761, 2.917], [3.188, 5.522, 2.917], [-4.787, 2.763, 4.852], [-3.195, 5.536, 4.862], [-1.593, 2.764, 4.857], [0.002, 5.531, 4.852], [0.005, -0.0, 4.852], [1.608, 2.766, 4.862], [3.184, 5.514, 4.862], [-6.378, 3.682, 5.522], [3.189, 3.684, 5.563], [-3.198, 3.689, 5.497], [-1.592, 6.445, 5.522], [-1.593, 0.913, 5.498], [0.009, 3.69, 5.497], [1.593, 6.448, 5.522], [0.034, 3.698, 7.415], [-3.216, 3.71, 7.415], [-1.6, 0.89, 7.416], [-6.385, 3.686, 7.452], [1.599, 6.456, 7.453], [-1.59, 6.439, 7.453], [3.188, 3.687, 7.53], [-1.595, 2.766, 7.97], [-4.788, 2.771, 8.134], [-1.596, 8.279, 8.132], [0.008, 5.529, 8.132], [1.566, 2.743, 8.143], [3.182, 5.562, 8.144], [-3.156, 5.514, 8.145], [-1.594, 2.768, 9.812], [-4.745, 2.748, 10.055], [0.001, 0.046, 10.052], [-0.032, 5.506, 10.052], [1.545, 2.719, 10.095], [3.174, 5.595, 10.096], [-3.123, 5.509, 10.097], [3.188, 3.687, 10.458], [-1.568, 0.999, 10.735], [-3.136, 3.63, 10.743], [-0.074, 3.67, 10.74], [1.551, 6.428, 10.88], [-6.337, 3.658, 10.879], [-1.589, 6.495, 10.879], [-0.0, 7.363, 12.341], [-1.592, 2.76, 12.354], [3.189, 3.686, 12.468], [5.106, 5.666, 12.609], [-4.028, 3.799, 12.621], [0.517, 4.356, 12.614], [-2.136, 5.618, 13.206], [1.149, 1.801, 13.209], [2.58, 6.386, 13.214], [-2.948, 3.224, 14.674], [-1.326, 1.351, 14.672], [-0.514, 3.693, 14.673], [-1.329, 7.818, 14.714], [-5.318, 2.753, 14.718], [0.264, 5.978, 14.719], [-4.516, 5.046, 14.792], [1.849, 4.14, 14.795], [4.26, 4.604, 14.791], [1.044, 1.826, 16.204], [2.658, 6.452, 16.209], [-2.115, 5.504, 16.203], [-0.0, 7.353, 16.764], [3.184, 3.67, 16.786], [-1.597, 2.755, 16.694], [0.524, 4.598, 17.212], [-4.255, 3.664, 17.214], [5.317, 5.514, 17.203], [-6.642, 3.204, 18.732], [2.916, 5.061, 18.732], [-1.867, 4.128, 18.731], [-1.062, 6.433, 18.73], [2.11, 2.743, 18.737], [-2.652, 1.838, 18.727], [1.34, 6.888, 18.752], [-3.457, 5.967, 18.731], [-0.282, 2.299, 18.718], [0.519, 4.594, 20.238], [-4.25, 3.663, 20.242], [5.314, 5.519, 20.214], [1.059, 1.821, 20.709], [2.653, 6.428, 20.749], [-2.142, 5.51, 20.716], [-0.001, 7.327, 21.276], [3.182, 3.682, 21.233], [-1.6, 2.752, 21.273]]}, "structure_relaxed_in_r2scan": {"lattice_angstrom": [[6.377, 5.523, 0.0], [-7.971, 2.761, 0.0], [-6.345, -1.042, 36.119]], "species": ["Cr", "Cr", "Cr", "Cr", "Cr", "Cr", "Cr", "Cr", "Cr", "Nb", "Nb", "Nb", "Cr", "Cr", "Cr", "Nb", "Nb", "Nb", "N", "N", "N", "N", "N", "N", "Nb", "Ga", "Ga", "Ga", "N", "N", "N", "N", "N", "N", "N", "Ga", "Ga", "Ga", "Ga", "Ga", "Ga", "Ga", "Ga", "Ga", "Ga", "Ga", "N", "N", "N", "N", "N", "N", "N", "Ga", "Ga", "Ga", "Ga", "Ga", "Ga", "Ga", "N", "N", "N", "N", "N", "N", "N", "Ga", "Ga", "Ga", "Ga", "Ga", "Ga", "Ga", "N", "N", "N", "N", "N", "N", "N", "Ga", "Ga", "Ga", "Ga", "Ga", "Ga", "Ga", "N", "N", "N", "N", "N", "N", "N", "Ga", "Ga", "Ga", "Ga", "Ga", "Ga", "Ga", "N", "N", "N", "N", "N", "N", "N", "Ga", "Ga", "Ga", "Ga", "Ga", "Ga", "Ga", "N", "N", "N", "N", "N", "N", "N", "Ga", "Ga", "Ga", "Ga", "Ga", "Ga", "Ga", "N", "N", "N", "N", "N", "N", "N", "Nb", "Nb", "Nb", "Cr", "Cr", "Cr", "Nb", "Nb", "Nb", "Cr", "Cr", "Cr", "Cr", "Cr", "Cr", "Cr", "Cr", "Cr", "Nb", "Nb", "Nb", "Cr", "Cr", "Cr", "Nb", "Nb", "Nb", "Cr", "Cr", "Cr", "Cr", "Cr", "Cr", "Cr", "Cr", "Cr", "Nb", "Nb", "Nb", "Cr", "Cr", "Cr", "Nb", "Nb", "Nb"], "cartesian_positions_angstrom": [[-0.744, 7.042, -13.386], [-2.37, 2.442, -13.426], [3.17, 5.614, -13.305], [0.868, 5.092, -13.392], [5.573, 6.064, -13.218], [-1.498, 4.759, -13.444], [-6.413, 3.79, -13.335], [-4.012, 4.316, -13.364], [2.371, 3.338, -13.292], [-4.873, 1.88, -12.084], [-3.107, 6.58, -11.839], [-0.026, 2.717, -11.707], [-2.599, 3.913, -11.623], [-7.172, 2.816, -11.095], [2.219, 4.646, -11.12], [3.689, 7.022, -10.732], [-0.306, 5.554, -11.002], [-5.187, 4.546, -10.853], [-1.53, 6.746, -10.004], [3.337, 3.588, -9.951], [1.71, 6.287, -10.16], [0.457, 3.841, -10.106], [-0.829, 0.836, -11.057], [-3.53, 3.45, -10.09], [4.763, 4.975, -9.531], [1.621, 6.472, -8.222], [0.077, 3.726, -8.202], [-3.274, 3.719, -8.18], [-3.191, 5.541, -7.47], [0.075, 5.534, -7.462], [3.169, 5.488, -7.47], [-1.593, 3.025, -7.412], [-4.809, 2.75, -7.483], [1.516, 2.678, -7.438], [6.321, 5.554, -7.512], [-6.407, 3.631, -8.4], [3.073, 3.572, -7.966], [-1.508, 6.404, -7.98], [-1.67, 1.245, -7.914], [-4.805, 2.76, -5.549], [-3.192, 5.523, -5.498], [-1.602, 2.843, -5.464], [0.03, 5.529, -5.505], [-0.008, 0.018, -5.536], [1.565, 2.731, -5.5], [3.176, 5.52, -5.505], [-6.39, 3.667, -4.864], [3.176, 3.676, -4.878], [-3.222, 3.695, -4.861], [-1.591, 6.45, -4.89], [-1.603, 0.955, -4.898], [0.01, 3.701, -4.849], [1.602, 6.453, -4.865], [-6.377, 3.682, -2.917], [3.188, 3.682, -2.917], [-3.188, 3.682, -2.917], [-1.594, 6.443, -2.917], [-1.594, 0.92, -2.917], [0.0, 3.682, -2.917], [1.594, 6.443, -2.917], [-4.783, 2.761, -2.277], [-3.188, 5.522, -2.277], [-1.594, 2.761, -2.277], [0.0, 5.522, -2.277], [0.0, 0.0, -2.277], [1.594, 2.761, -2.277], [3.188, 5.522, -2.277], [-4.783, 2.761, -0.32], [-3.188, 5.522, -0.32], [-1.594, 2.761, -0.32], [0.0, 5.522, -0.32], [0.0, 0.0, -0.32], [1.594, 2.761, -0.32], [3.188, 5.522, -0.32], [-6.377, 3.682, 0.32], [3.188, 3.682, 0.32], [-3.188, 3.682, 0.32], [-1.594, 6.443, 0.32], [-1.594, 0.92, 0.32], [0.0, 3.682, 0.32], [1.594, 6.443, 0.32], [-6.377, 3.682, 2.277], [3.188, 3.682, 2.277], [-3.188, 3.682, 2.277], [-1.594, 6.443, 2.277], [-1.594, 0.92, 2.277], [0.0, 3.682, 2.277], [1.594, 6.443, 2.277], [-4.783, 2.761, 2.917], [-3.188, 5.522, 2.917], [-1.594, 2.761, 2.917], [0.0, 5.522, 2.917], [0.0, 0.0, 2.917], [1.594, 2.761, 2.917], [3.188, 5.522, 2.917], [-4.789, 2.759, 4.864], [-3.198, 5.532, 4.873], [-1.596, 2.761, 4.866], [-0.0, 5.527, 4.864], [0.001, -0.004, 4.865], [1.605, 2.761, 4.873], [3.18, 5.51, 4.874], [-6.381, 3.68, 5.51], [3.186, 3.681, 5.554], [-3.198, 3.686, 5.488], [-1.594, 6.441, 5.51], [-1.598, 0.912, 5.487], [0.005, 3.685, 5.488], [1.592, 6.445, 5.513], [0.026, 3.692, 7.425], [-3.22, 3.701, 7.426], [-1.605, 0.886, 7.424], [-6.39, 3.679, 7.464], [1.594, 6.452, 7.468], [-1.593, 6.431, 7.463], [3.184, 3.68, 7.548], [-1.598, 2.76, 7.968], [-4.791, 2.771, 8.109], [-1.606, 8.273, 8.098], [0.006, 5.519, 8.107], [1.563, 2.742, 8.127], [3.181, 5.552, 8.129], [-3.164, 5.507, 8.129], [-1.605, 2.764, 9.828], [-4.761, 2.773, 10.074], [-0.022, 0.017, 10.053], [-0.012, 5.496, 10.067], [1.517, 2.704, 10.113], [3.169, 5.602, 10.117], [-3.114, 5.484, 10.118], [3.182, 3.674, 10.458], [-1.572, 0.986, 10.722], [-3.147, 3.622, 10.736], [-0.08, 3.67, 10.734], [1.547, 6.464, 10.807], [-6.389, 3.629, 10.803], [-1.561, 6.475, 10.809], [0.005, 7.35, 12.381], [-1.597, 2.754, 12.369], [3.172, 3.671, 12.457], [5.099, 5.739, 12.687], [-3.99, 3.721, 12.781], [0.432, 4.337, 12.727], [-2.103, 5.66, 13.239], [1.155, 1.742, 13.238], [2.556, 6.398, 13.246], [-2.946, 3.238, 14.674], [-1.316, 1.326, 14.677], [-0.482, 3.706, 14.669], [-1.316, 7.819, 14.75], [-5.318, 2.752, 14.776], [0.272, 6.006, 14.763], [-4.495, 5.059, 14.813], [1.849, 4.125, 14.809], [4.246, 4.613, 14.798], [1.063, 1.835, 16.251], [2.669, 6.454, 16.254], [-2.108, 5.517, 16.255], [0.02, 7.361, 16.791], [3.193, 3.679, 16.767], [-1.582, 2.756, 16.715], [0.531, 4.605, 17.246], [-4.239, 3.667, 17.252], [5.339, 5.523, 17.229], [-6.617, 3.201, 18.773], [2.936, 5.07, 18.74], [-1.851, 4.144, 18.771], [-1.057, 6.438, 18.785], [2.129, 2.749, 18.75], [-2.626, 1.846, 18.76], [1.361, 6.887, 18.782], [-3.438, 5.975, 18.741], [-0.262, 2.318, 18.751], [0.546, 4.6, 20.277], [-4.222, 3.664, 20.278], [5.342, 5.538, 20.246], [1.081, 1.811, 20.732], [2.693, 6.444, 20.769], [-2.107, 5.522, 20.798], [0.024, 7.306, 21.317], [3.24, 3.694, 21.172], [-1.56, 2.79, 21.316]]}}], "notes_on_the_results": {"notes": ["in cell 1 the two interfaces together hold much more N than the semiconductor's formula gives, as the search could add and remove atoms; a real contact with less N to draw on could have another barrier", "in its cell the two crystals have mixed, so the interface isn't abrupt: the barrier there is that of the mixed layer found, and not of the contact's own crystal and face, and the interface energy includes the heat of that reaction, as far as this thin cell and short search let it go", "the search could add or remove atoms at the chemical potentials given, as if from a reservoir, and the interface energy includes what that gained; had the two crystals been their only source, with pure elements left over, the same cells would give 1.98 J/m², or less if those elements reacted in turn"]}, "run_times": ["structure search with the learned potential PET-MAD (182 atoms): 864 s on 16 vCPUs (AMD EPYC).", "r²SCAN relaxation in our DFT code (182 atoms): 485 s on 16 vCPUs (Intel Xeon).", "r²SCAN single point in our DFT code (182 atoms): 2,163 s on 16 vCPUs (AMD EPYC)."]}